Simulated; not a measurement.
{"formula": "Fe5IrSi2", "space_group": "P-4m2", "property": "Mössbauer parameters", "of": {"nucleus": "193Ir"}, "method": {"name": "r²SCAN", "program": "dft", "known_error": "These runs use the DFT code's usual PAW data, as the ground state did."}, "notes": ["The hyperfine field rests on the calculated magnetic order, leaves out its orbital and dipolar parts, which can be as large, and isn't given as a value. It has hardly been tested at this nucleus, and may be several times off.", "Spin–orbit coupling is left out, which can move the gradients at and beside Ir. In our tests it moved some heavy elements' by next to nothing, and Bi's in Bi₂Se₃ by over half.", "The gradients are those of the magnetic state, whose order, uneven filling of the orbitals or slight distortion can give a site a gradient or an asymmetry that the structure's symmetry forbids.", "The remaining notes are on the crystal's structure and ground state.", "r²SCAN puts the magnetic metals Cr, Fe and Co too low in energy beside many of their compounds, so one that has been made can seem unstable, most of all where that element is among its competing phases.", "r²SCAN can give a metal moments that are too large, or that the real one lacks, and can choose the wrong order."], "structure": {"cell": {"a": 4.045, "c": 5.697}, "sites": [["Fe", "1a", 0, 0, 0], ["Fe", "1b", 0.5, 0.5, 0], ["Fe", "1c", 0.5, 0.5, 0.5], ["Fe", "2g", 0, 0.5, 0.2327], ["Ir", "1d", 0, 0, 0.5], ["Si", "2g", 0, 0.5, 0.7551]], "relaxed_in": "r²SCAN", "starting_structure": "a calculated one from the Open Quantum Materials Database"}, "values": {"sites": {"Ir": {"isomer_shift_mm_per_s": 0.24, "quadrupole_splitting_mm_per_s": -0.1, "Vzz_1e21_V_per_m2": -0.63, "asymmetry": 0, "Vzz_axis": "along c", "contact_hyperfine_field_T": null}}}, "ground_state": {"method": "r²SCAN", "program": "dft", "energy_above_hull_meV_per_atom": 11, "magnetic_order": "ferromagnetic"}, "notes_on_the_results": {"notes": ["The parameters are for atoms at rest. Velocities are for the γ ray of 73 keV. The splitting has the sign of eQVzz, for the ground level's tabulated quadrupole moment Q of +751 mb (Stone, IAEA, INDC(NDS)-0833, 2021).", "At Ir the calculation gives a contact hyperfine field of −84.0 T, counted as positive along the crystal's net spin moment.", "By Löwdin's projections in the DFT code, Ir's d orbitals hold 8.17 electrons, and dxy + dx²−y² − (dxz + dyz)/2 − dz² is +0.02, with z along the axis of Vzz. These counts move charge from anions to cations, so they compare only between sites with like neighbours, and to about 0.03 electron. A positive imbalance makes Vzz more positive, but uneven p orbitals, which aren't counted, often outweigh it.", "The isomer shift is against Ir metal, from the density at the nucleus by a straight line that is fitted to the measured shifts of 7 sites. So few sites make the known error itself unsure, and five of them are complex ions, which we calculated in salts of our own choice."]}, "run_times": {"this_property": ["r²SCAN single point with electric field gradients (8 atoms, 3,920 k-points, spin-polarised): 5.8 min on 4 vCPUs (Intel Xeon).", "r²SCAN single point with electric field gradients on a coarser k-mesh as a check (8 atoms, 1,936 k-points, spin-polarised): 89 s on 4 vCPUs (Intel Xeon).", "r²SCAN single point (8 atoms, 864 k-points, spin-polarised): 1.8 min on 4 vCPUs (AMD EPYC).", "Together these used 36 vCPU-minutes."]}}